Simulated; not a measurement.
{"fragment": "SiH3I", "formula": "SiH3I", "face": "CsCl-type RuSi(110)", "about": "Part of a network of reactions for the thermal atomic layer deposition of RuSi on itself. The slab was cut from the crystal at rev-vdW-DF2's lattice (a = 2.931 Å), and is 6.3 Å thick, with its lowest 50% of atoms held and Ru and Si outermost. In rev-vdW-DF2 it had the lowest surface energy of 8 endings of 5 low-index faces that aren't polar, each in its smallest cell, at chemical potentials midway between those of the film's equilibria with its two neighbouring solids. In rev-vdW-DF2's tests of this slab with Cl, CO and an adatom, a finer k-mesh than the energies' moved an energy of adsorption by up to 0.03 eV (1.5%), a wider cell (where the site was the same) by 0.02 eV (1.1%), and more held layers by 0.04 eV (2.2%), where the percentages are of those energies' mean size. The film is taken to be this form of the crystal, though it may grow in another, or be amorphous.", "method": "Plane-wave PAW DFT. rev-vdW-DF2 made the structures and vibrations, from starts that learned potentials proposed, and r²SCAN+rVV10, optB88-vdW and RPBE are single points on those structures. optB88-vdW is close kin to rev-vdW-DF2, so their agreement shows little, and RPBE has no dispersion, so it binds large fragments too weakly. A star marks what is adsorbed. Each fragment is alone in its cell on a clean face, where a film that grows is crowded and rough. Energies are electronic, with no zero-point energy unless they say so. The slab is Ru32Si32, with its lowest 32 atoms held, in a cell of 0.97 nm² by 25 Å, with a dipole correction. Its k-mesh is 2×2 shifted for structures and 3×3 for energies, which are extrapolated from a Gaussian smearing of 0.2 eV. Each energy had a search for lower electronic states. rev-vdW-DF2's also tested for a magnet, and the other methods have spin only where it found one. Free molecules and solids were relaxed in rev-vdW-DF2 too, in cells and meshes of their own, and each method has one cutoff for them and the slab. Atoms count as bonded within 1.22 times the sum of their covalent radii plus 0.1 Å, and hollows of different stacking aren't told apart. Wavenumbers are with the slab held still, so by the reduced mass the stretch of a bond to one of its atoms is too low, by up to about half where that atom is much the lighter.", "search": "The learned potential PET-MAD relaxed 40 starts, which were made by bringing the free molecule down onto the face, and as that could put its centre on the slab, 24 more that were docked. It then tried 16 changes to the lowest. Another learned potential relaxed 96 more starts. DFT relaxed 4 of the proposed structures.", "known_errors": ["Against 9 binding energies of H, O and small molecules on Ru, Rh and Ir, derived from measurements, the mean absolute error was 0.33 eV (29% of the mean size) in rev-vdW-DF2, 0.49 (43%) in r²SCAN+rVV10, 0.33 (29%) in optB88-vdW and 0.29 (25%) in RPBE. In rev-vdW-DF2, all of them were too strong. RPBE's error is mostly that of NH₃ and two alkanes, which it binds too weakly or not at all. In rev-vdW-DF2, 7 differences between them of over 0.2 eV (0.61 on average) were 25% off, and 100% had the right sign. So rev-vdW-DF2 missed our pass mark (0.2 eV and 25%, with differences under 50% off and 85% right in sign). Trends between faces are barely tested. No measured case had a halogen, a precursor or a large ligand, or was on Mo or a compound.", "A random 75 early fragments were searched again, about three times as hard and from another seed. In rev-vdW-DF2 that found a state over 0.1 eV lower (3% of a mean formation energy) in 6 of them, by at most 0.8 eV. The larger ones among them had had about 50 to 65 starts on PET-MAD, where later ones have 112."], "first_starts_that_became_something_else_on_PET-MAD": {"SiH2I* + H*": 23, "SiHI* + 2 H*": 1}, "adsorption_energy_eV": {"reaction": "SiH3I(g) → SiH3I*", "rev-vdW-DF2": -1.77, "r²SCAN+rVV10": -1.98, "optB88-vdW": -1.59, "RPBE": -0.92, "range": "1.06 eV, 68% of their mean size (0.39 eV without RPBE)", "signs": "agree"}, "formation_energy_eV": {"reaction": "SiH4(g) + HI(g) → SiH3I* + H2(g)", "rev-vdW-DF2": -2.42, "r²SCAN+rVV10": -2.67, "optB88-vdW": -2.25, "RPBE": -1.53, "range": "1.14 eV, 51% of their mean size (0.42 eV without RPBE)", "signs": "agree"}, "desorption": {"about": "Whole, by detailed balance with an ideal gas, assuming that every collision sticks with no barrier, on 15 sites a nm². It may react sooner. The adsorbate's atoms vibrate harmonically on a rigid slab, with imaginary modes and those under 50 cm⁻¹ raised to that, which understates the entropy of what is loosely bound.", "°C": [200, 300, 400], "rev-vdW-DF2_zero_point_change_on_adsorbing_eV": -0.03, "free_energy_of_adsorption_at_10_Pa_eV": {"rev-vdW-DF2": [-0.53, -0.27, -0.02], "r²SCAN+rVV10": [-0.74, -0.48, -0.23], "optB88-vdW": [-0.35, -0.09, 0.16], "RPBE": [0.32, 0.58, 0.83]}, "log10_rate_constant_per_s": {"rev-vdW-DF2": [-1.8, 1.4, 3.6], "r²SCAN+rVV10": [-4.1, -0.5, 2.0], "optB88-vdW": [0.1, 3.0, 5.0], "RPBE": [7.2, 8.8, 9.9], "range": [11.3, 9.3, 7.9], "range_without_RPBE": [4.2, 3.5, 3.0]}}, "in_rev-vdW-DF2": {"bonded": "Si to 2 Ru; H to 1 Ru (×2)", "bonds_to_the_slab_Å": {"Si1–Ru(s)": [2.43, 2.43], "H2–Ru(s)": [1.68], "H3–Ru(s)": [1.68]}, "own_bonds_Å": {"Si1–H2": 1.82, "Si1–H3": 1.82, "Si1–H4": 1.49, "Si1–I5": 2.5}, "bader_charge_e": 0.04, "bader_charges_e": {"Si1": 1.75, "H2": -0.3, "H3": -0.29, "H4": -0.63, "I5": -0.49}, "work_function_eV": {"clean": 5.14, "with_it": 5.1}, "d_band_centre_of_the_bonded_atoms_when_clean_eV": -1.33, "largest_move_of_a_slab_atom_Å": 0.18, "wavenumbers_cm-1": "27 33 84 207 259 353 358 382 627 736 794 821 1722 1737 2150", "structure_Å": "Si1 0.00 0.00 1.97; H2 -1.05 -1.46 1.68; H3 1.02 1.48 1.68; H4 -0.94 0.66 2.92; I5 1.61 -1.14 3.51; Ru(s) -0.84 -1.21 0.03; Ru(s) 0.86 1.19 0.04"}, "doubts": ["Some of these results are doubtful; see the notes after them."], "notes_on_the_results": {"doubts": ["It has a pose 0.19 eV lower in rev-vdW-DF2 that counts as broken, though its Si–I distance is only 3.21 Å, so its energy depends on where a bond is taken to end.", "In DFT 3 of its 4 starts didn't stay whole, and the lowest of those became SiH3* + I*, so this minimum may be a high and short-lived one, whose energy is no guide to how strongly the face binds it."]}, "run_times": ["a search for a fragment's poses with the learned potential PET-MAD (69 atoms): 174 s on 16 vCPUs (AMD EPYC).", "relaxations with a learned potential, and not DFT (69 atoms): 19 s on one shared H100.", "rev-vdW-DF2 relaxation of a slab, 5 runs (64 to 69 atoms): 22 to 163 s each on 16 vCPUs (AMD EPYC, Intel Xeon).", "rev-vdW-DF2 single point on a slab, with a search for lower electronic states, 3 runs (64 to 69 atoms): 13 to 164 s each on 16 vCPUs (AMD EPYC).", "r²SCAN+rVV10 single point on a slab, with a search for lower electronic states, 2 runs (64 to 69 atoms): 79 to 108 s each on 16 vCPUs (AMD EPYC).", "optB88-vdW single point on a slab, with a search for lower electronic states, 2 runs (64 to 69 atoms): 22 to 68 s each on 16 vCPUs (AMD EPYC, Intel Xeon).", "RPBE single point on a slab, with a search for lower electronic states, 2 runs (64 to 69 atoms): 19 to 82 s each on 16 vCPUs (AMD EPYC, Intel Xeon).", "rev-vdW-DF2 force constants of an adsorbate by finite differences in the DFT code (69 atoms): 210 s on 16 vCPUs (AMD EPYC)."]}